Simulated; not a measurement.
{"formula": "NaLiNi(PO4)F", "space_group": "P2_1/c", "property": "electronic permittivity and Born charges", "method": {"name": "HSE06 perturbation theory, with the ions held, on the structure from r²SCAN+U (U = 2.4 eV on Ni), in its magnetic order", "program": "dft", "known_error": "In our tests of HSE06 on 15 magnetic insulators, beside four in which it gave no value or didn't finish, the electronic permittivity was typically 6% from the measured one, and no crystal's mean error was much over 10%, except in two compounds of Eu, whose values were 20 and 51% too high."}, "notes": ["The indices and the reflectance, at normal incidence, hold well below the gap and above the vibrations, and the polarisability is by Clausius and Mossotti's relation. A single permittivity is a mean over directions, and the single index and the reflectance follow from the mean electronic permittivity. The principal indices are listed lowest first, and the birefringence is their spread.", "Tensors have x along a and y in the plane of a and b, and a Born tensor is that of the atom at its site's listed position, with a row for each direction of the field. An element's sites are numbered in the structure's order.", "The structure's stability wasn't tested in HSE06.", "The remaining notes are on the crystal's structure and ground state.", "In our tests on oxides of divalent Mn or Ni, the gap in r²SCAN with a U was mostly too narrow, by up to 1.8 eV.", "r²SCAN+U can choose the wrong magnetic order, or give one to a crystal that really has none."], "caution": "The crystal's structure or ground state is in some doubt; see the notes after the results.", "values": {"electronic_permittivity": 2.58, "refractive_index": 1.61, "principal_refractive_indices": [1.591, 1.612, 1.619], "birefringence": 0.028, "reflectance_below_the_gap": 0.054, "electronic_polarisability_Å3_per_formula_unit": 7.83, "electronic_permittivity_tensor": [[2.53, 0, -0.01], [0, 2.62, 0], [-0.01, 0, 2.6]], "born_charges_e": [{"site": "Na", "mean": 1.14, "tensor": [[1.25, -0.06, 0], [-0.03, 1.1, -0.02], [0.02, 0.03, 1.08]]}, {"site": "Li", "mean": 1.12, "tensor": [[1.18, -0.03, 0.01], [0, 1.06, 0.06], [0, -0.03, 1.12]]}, {"site": "Ni", "mean": 2.1, "tensor": [[1.85, 0.07, -0.02], [0.12, 2.26, -0.13], [-0.06, 0.11, 2.18]]}, {"site": "P", "mean": 3.37, "tensor": [[3.29, -0.1, 0.01], [0.26, 3.44, -0.12], [0.14, 0.27, 3.37]]}, {"site": "O1", "mean": -1.62, "tensor": [[-2.29, 0.28, 0.11], [0.17, -1.32, 0], [0.1, -0.09, -1.24]]}, {"site": "O2", "mean": -1.66, "tensor": [[-1.29, -0.34, 0.02], [-0.33, -2.31, -0.4], [0, -0.29, -1.38]]}, {"site": "O3", "mean": -1.62, "tensor": [[-1.31, -0.12, 0.35], [-0.18, -1.27, 0.09], [0.36, -0.02, -2.28]]}, {"site": "O4", "mean": -1.68, "tensor": [[-1.49, -0.53, -0.4], [-0.66, -1.86, -0.25], [-0.48, -0.34, -1.69]]}, {"site": "F", "mean": -1.15, "tensor": [[-1.19, -0.13, -0.09], [-0.13, -1.11, 0.18], [-0.07, 0.2, -1.16]]}]}, "structure": {"cell": {"a": 6.782, "b": 11.174, "c": 5.011, "beta": 89.68}, "sites": [["Na", "4e", 0.0123, 0.1658, 0.2466], ["Li", "4e", 0.2386, 0.08, 0.7347], ["Ni", "4e", 0.4799, 0.1722, 0.266], ["P", "4e", 0.2561, 0.5817, 0.7263], ["O", "4e", 0.0433, 0.6244, 0.7633], ["O", "4e", 0.2826, 0.0417, 0.359], ["O", "4e", 0.3043, 0.5731, 0.4239], ["O", "4e", 0.3968, 0.6714, 0.8637], ["F", "4e", 0.29, 0.2118, 0.9622]], "relaxed_in": "r²SCAN+U (U = 2.4 eV on Ni)", "starting_structure": "a measured one from the Crystallography Open Database"}, "ground_state": {"method": "r²SCAN+U", "program": "dft", "energy_above_hull_meV_per_atom": 0, "magnetic_order": "ferromagnetic", "kind_of_order_is_decided_in_this_method": false}, "notes_on_the_results": {"notes": ["The remaining notes are on the crystal's structure and ground state.", "The magnetic order is undecided, since the lowest states are too close to rank with confidence.", "The gap depends on the order: in r²SCAN+U and on the same k-points, another state, with opposed spins and no net moment, has a gap that is 0.07 eV wider."]}, "run_times": {"this_property": ["HSE06 single point (36 atoms, 6 k-points, spin-polarised): 30 s on 16 vCPUs (AMD EPYC).", "HSE06 DFPT permittivity and Born charges with their ground state (36 atoms, 6 k-points, further k-points of its own for the field's response, spin-polarised): 7.7 min on 16 vCPUs (AMD EPYC).", "Together these used 2.2 vCPU-hours."]}}